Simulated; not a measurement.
{"what": "The passage of one Ni atom through monolayer 1T-HfSe₂ with one Se vacancy in the upper face.", "series": ["Metals through monolayer 1T-HfSe₂ with one Se vacancy in the upper face (the metal changes)", "Ni through openings in monolayer 1T-HfSe₂ (the opening changes)", "Ni through sheets with one chalcogen vacancy in the upper face (the sheet changes)"], "method": "Plane-wave PAW DFT in our DFT code, with a smooth cutoff about 480 eV, Gaussian smearing of 0.01 eV, a dipole correction and a search for lower electronic states at each minimum and top. Structures, and every value that names no other method, are from r²SCAN+rVV10 on Γ alone, at its own lattice constant. The values of HSE06+rVV10, rev-vdW-DF2, RPBE are single points at those structures, and not their own minima or saddles. HSE06's rVV10 has our DFT code's own fitted damping. RPBE has no dispersion. Each value under energies includes the change that r²SCAN+rVV10 gave on a Γ-centred 3×3 k-mesh. The periodic cell is neutral, with one guest, and the sheet free-standing, with no substrate, metal film or field. Energies are static, with no zero-point or thermal terms, and with collinear spin and no spin–orbit coupling.", "search": "The learned potential PET-MAD-S 1.6 proposed the structures: it dropped the atom on up to ten spots of each face (or of one, where they're alike) and put it at 16 random places in the sheet, all within 2.8 Å of the defect's middle, and relaxed 15 ways through, of which 1 had its minima relaxed in DFT. The minima and tops given here were then relaxed in r²SCAN+rVV10, with every atom free and the cell fixed, the tops by a climbing elastic band. The atom was also dropped into the widest channel, and straight over the potential's best landing, in r²SCAN+rVV10 itself. The path is the lowest over all those hops, which may be joined through copies by symmetry. Hops that looked far lower than the highest weren't climbed. No path was tried on which the atom stays behind in place of one of the sheet's, so a lower route may exist.", "lab_check": "The barriers are unchecked, as we found no measured one for a metal's passage through a known opening. Against related measurements, mostly on supported sheets or bulk crystals, r²SCAN+rVV10 missed two of our marks. Taking a top under the free atom's energy plus 0.3 eV as passable, it gave 4 of 5 reported outcomes (3 of them inferred with DFT's help), but not the only one that was blocked, Au at bilayer silica. For K on graphene it gave a binding 46% (0.46 eV) stronger, and a height just over 7% lower, than those on graphite, against marks of 25% and 7%. It met our marks on 6 bond lengths in graphene's holes (1.2% off on average; 4 are EXAFS fits of N-doped carbon powders) and on adatoms' sites and magnetism (5 of 6 right, but not Co's site).", "known_errors": "The search can miss a lower path or minimum. A second one, with other random starts and twice the effort, moved 5 of 58 random cases' barriers by over 0.1 eV: one down by 0.4 eV (53%), and four up by 8 to 14%. Another learned potential led DFT to a barrier over 0.1 eV lower in 2 of 27 (by 4 to 5%), and to such a deeper minimum in 1 of 28 (by 7% of its binding). Cells about twice as large moved 10 barriers by 0.05 eV on average (1.5% of their mean, but 45% of the smallest), and their binding energies by up to 7%, though the cases that depend most on the k-mesh weren't among them. In 4 cases VASP, on the same structures, differed by up to 0.02 eV in the barrier (at most 8%) and up to 0.13 eV in the binding energy (29% of that one).", "definitions": "A minimum counts if the guest has pulled none of the sheet's atoms from its place and lies within 3.6 Å of the defect's axis, or else only where no other was found. A landing is the lowest such one that an atom dropped from that side relaxed into, which can lie within the sheet, or at which the proposed paths stopped at over 2.1 Å from the middle on that side, if the way from there has the same top. A barrier is the path's top over that landing, so it leaves out the energy to get away again afterwards. The binding energy is the free atom's and the empty sheet's, less that of the deepest minimum that counts, which needn't lie on the path. A height is over the sheet's middle plane, as that lies about the atom. The solid metal is fcc Ni.", "empty_sheet": {"cell": "Hf16Se31", "unstrained_lattice_constant_A": 3.755, "faces_are_alike": false, "widest_straight_channel_radius_to_the_nuclei_A": 2.09, "cell_moment_muB": {"r²SCAN+rVV10": 0.0, "HSE06+rVV10": 0.0, "rev-vdW-DF2": 0.0, "RPBE": 0.0}, "highest_filled_and_lowest_empty_level_from_the_upper_vacuum_eV": {"r²SCAN+rVV10": [-4.99, -4.84], "HSE06+rVV10": [-5.04, -4.71]}, "about": "This is the lowest form that was found from starts near the plain cut. One whose atoms have hopped to other sites could be lower.", "largest_move_as_the_opening_relaxed_A": 0.43}, "free_atom_moment_muB": {"r²SCAN+rVV10": 2.0, "HSE06+rVV10": 2.0, "rev-vdW-DF2": 2.0, "RPBE": 2.0}, "energies": {"barrier_from_above_eV": {"r²SCAN+rVV10": 1.28, "HSE06+rVV10": 0.97, "rev-vdW-DF2": 1.2, "RPBE": 1.33}, "barrier_from_below_eV": {"r²SCAN+rVV10": 1.24, "HSE06+rVV10": 0.92, "rev-vdW-DF2": 1.15, "RPBE": 1.28}, "binding_energy_eV": {"r²SCAN+rVV10": 4.63, "HSE06+rVV10": 3.69, "rev-vdW-DF2": 4.71, "RPBE": 3.95}, "top_over_the_free_atom_eV": {"r²SCAN+rVV10": -3.34, "HSE06+rVV10": -2.72, "rev-vdW-DF2": -3.51, "RPBE": -2.63}, "deepest_minimum_over_the_solid_metal_eV": {"r²SCAN+rVV10": 0.22}, "top_over_the_solid_metal_eV": {"r²SCAN+rVV10": 1.51}, "deepest_minimum_over_an_adatom_on_the_perfect_sheet_eV": {"r²SCAN+rVV10": -0.62, "HSE06+rVV10": -0.51, "rev-vdW-DF2": -0.45, "RPBE": -0.46}, "top_over_an_adatom_on_the_perfect_sheet_eV": {"r²SCAN+rVV10": 0.66, "HSE06+rVV10": 0.47, "rev-vdW-DF2": 0.75, "RPBE": 0.87}}, "agreement": {"barrier_from_above": "The 4 functionals span 0.36 eV (28% of r²SCAN+rVV10's value), and agree on the sign.", "binding_energy": "The 4 functionals span 1.02 eV (22% of r²SCAN+rVV10's value), and agree on the sign.", "top_over_the_free_atom": "The 4 functionals span 0.88 eV (26% of r²SCAN+rVV10's value), and agree on the sign."}, "rates": {"about": "log₁₀ of the passages a second of an atom at the upper landing, by Arrhenius's law with an assumed, and not calculated, attempt frequency of 10¹³ per second. It leaves out getting away on the far side, and the atom's leaving by easier ways.", "at_100_C": {"r²SCAN+rVV10": -4.3, "HSE06+rVV10": -0.1, "rev-vdW-DF2": -3.2, "RPBE": -5.0, "spread_in_decades": 4.9}, "at_400_C": {"r²SCAN+rVV10": 3.4, "HSE06+rVV10": 5.7, "rev-vdW-DF2": 4.0, "RPBE": 3.0, "spread_in_decades": 2.7}}, "landing_from_above": {"height_A": 1.4, "nearest_neighbours_A": {"Hf": [2.56, 2.56, 2.56]}, "guest_hirshfeld_moment_muB": 0.0, "guest_bader_charge_e": -0.7, "largest_move_of_a_sheet_atom_A": 0.42, "cell_moment_muB": {"r²SCAN+rVV10": 0.0, "HSE06+rVV10": 0.0, "rev-vdW-DF2": 0.0, "RPBE": 0.0}, "highest_filled_and_lowest_empty_level_from_the_upper_vacuum_eV": {"r²SCAN+rVV10": [-5.95, -4.84], "HSE06+rVV10": [-6.21, -4.73]}}, "landing_from_below": {"height_A": -1.09, "nearest_neighbours_A": {"Se": [2.31, 2.31, 2.31], "Hf": [2.6, 2.6, 2.61]}, "guest_hirshfeld_moment_muB": 0.0, "guest_bader_charge_e": -0.33, "largest_move_of_a_sheet_atom_A": 0.23, "cell_moment_muB": {"r²SCAN+rVV10": 0.0, "HSE06+rVV10": 0.0, "rev-vdW-DF2": 0.0, "RPBE": 0.0}, "highest_filled_and_lowest_empty_level_from_the_upper_vacuum_eV": {"r²SCAN+rVV10": [-5.09, -4.85], "HSE06+rVV10": [-5.12, -4.72]}}, "top_of_the_path": {"height_A": 0.51, "nearest_neighbours_A": {"Hf": [2.52, 2.52, 2.52]}, "guest_hirshfeld_moment_muB": 0.74, "guest_bader_charge_e": -0.42, "largest_move_of_a_sheet_atom_A": 0.11, "cell_moment_muB": {"r²SCAN+rVV10": 0.0, "HSE06+rVV10": 2.0, "rev-vdW-DF2": 0.0, "RPBE": 0.0}, "about_the_moments": "On the finer k-mesh r²SCAN+rVV10 gives the cell 0.22 μB, so these moments, and the splitting of any levels, come partly from the coarser one.", "highest_filled_and_lowest_empty_level_from_the_upper_vacuum_eV": {"r²SCAN+rVV10": [-5.09, -4.95], "HSE06+rVV10": [-5.14, -4.84]}, "energy_of_bending_the_sheet_alone_eV": 0.24}, "path": {"about": "From above to below, in r²SCAN+rVV10, without the finer mesh. Energies count from the landing from above, and the images' include the smearing's entropy.", "steps": [{"minimum_eV": 0.0, "height_A": 1.4, "nearest_neighbours_A": {"Hf": [2.56, 2.56, 2.56]}}, {"hop": "climbed", "top_eV": 0.6, "images_height_A": [1.4, 1.42, 1.5, 1.14, 0.87], "images_eV": [0.0, 0.24, 0.44, 0.6, 0.46], "images_cell_moment_muB": [0.0, 0.0, 0.0, 0.0, 0.0]}, {"minimum_eV": 0.46, "height_A": 0.87, "nearest_neighbours_A": {"Se": [2.36, 2.36, 2.38], "Hf": [2.53, 2.53, 2.61]}}, {"hop": "climbed", "top_eV": 1.23, "images_height_A": [0.87, 0.92, 1.32, 1.33, 0.51, -0.42, -1.09], "images_eV": [0.46, 0.71, 0.25, 0.03, 1.23, 0.39, -0.09], "images_cell_moment_muB": [0.0, 0.0, 0.0, 0.0, 0.0, 0.0, 0.0], "its_dips_relaxed": [{"minimum_eV": 0.0, "height_A": 1.4, "nearest_neighbours_A": {"Hf": [2.56, 2.56, 2.56]}}]}, {"minimum_eV": -0.09, "height_A": -1.09, "nearest_neighbours_A": {"Se": [2.31, 2.31, 2.31], "Hf": [2.6, 2.6, 2.61]}}], "crosses_this_far_from_the_axis_A": 0.0}, "structures": {"about": "Cartesian positions in Å, from r²SCAN+rVV10, of the guest and of 24 of the sheet's atoms about its way.", "cell": [[15.019, 0.0, 0.0], [-7.51, 13.007, 0.0], [0.0, 0.0, 17.0]], "empty": ["Hf -2.17 1.26 -0.26", "Se -1.81 -1.05 -1.49", "Se -1.87 3.17 1.50", "Se -3.93 2.27 -1.70", "Hf 0.00 -2.51 -0.26", "Se 1.81 -3.20 1.50", "Se 0.00 -4.53 -1.70", "Hf 2.18 1.26 -0.26", "Se 3.68 0.04 1.50", "Se 1.81 -1.05 -1.49", "Hf 0.00 4.35 0.00", "Se 1.87 3.17 1.50", "Se 0.00 2.10 -1.49", "Se -1.89 5.42 -1.53", "Hf 3.77 -2.18 0.00", "Se 3.75 -4.35 -1.53", "Se 5.64 -1.08 -1.53", "Se 3.93 2.27 -1.70", "Se 1.89 5.42 -1.53", "Se -3.68 0.04 1.50", "Se -5.64 -1.08 -1.53", "Hf -3.77 -2.18 0.00", "Se -1.81 -3.20 1.50", "Se -3.75 -4.35 -1.53"], "landing_from_above": ["Ni 0.00 0.00 1.27", "Hf -1.82 1.05 -0.19", "Se -1.94 -1.12 -1.72", "Se -1.82 3.14 1.51", "Se -3.80 2.20 -1.56", "Hf 0.00 -2.10 -0.19", "Se 1.81 -3.15 1.51", "Se 0.00 -4.39 -1.56", "Hf 1.82 1.05 -0.19", "Se 3.63 0.00 1.51", "Se 1.94 -1.12 -1.72", "Hf 0.00 4.33 -0.03", "Se 1.82 3.14 1.51", "Se 0.00 2.24 -1.72", "Se -1.91 5.42 -1.53", "Hf 3.75 -2.16 -0.03", "Se 3.74 -4.36 -1.53", "Se 5.65 -1.06 -1.53", "Se 3.81 2.20 -1.56", "Se 1.91 5.42 -1.53", "Se -3.63 0.00 1.51", "Se -5.65 -1.06 -1.53", "Hf -3.75 -2.16 -0.03", "Se -1.81 -3.15 1.51", "Se -3.74 -4.36 -1.53"], "landing_from_below": ["Ni 0.00 0.00 -1.19", "Hf -2.08 1.20 -0.19", "Se -1.96 -1.13 -1.64", "Se -1.87 3.17 1.53", "Se -3.86 2.23 -1.67", "Hf 0.00 -2.41 -0.19", "Se 1.81 -3.20 1.53", "Se 0.00 -4.46 -1.68", "Hf 2.08 1.20 -0.19", "Se 3.68 0.03 1.53", "Se 1.96 -1.13 -1.64", "Hf 0.00 4.34 0.00", "Se 1.87 3.17 1.53", "Se 0.00 2.27 -1.64", "Se -1.89 5.43 -1.52", "Hf 3.76 -2.17 0.00", "Se 3.76 -4.36 -1.52", "Se 5.65 -1.08 -1.52", "Se 3.86 2.23 -1.68", "Se 1.89 5.43 -1.52", "Se -3.68 0.03 1.53", "Se -5.65 -1.08 -1.52", "Hf -3.76 -2.17 0.00", "Se -1.81 -3.20 1.53", "Se -3.76 -4.36 -1.52"], "top_of_the_path": ["Ni 0.00 0.00 0.44", "Hf -2.11 1.22 -0.18", "Se -1.85 -1.07 -1.54", "Se -1.87 3.20 1.53", "Se -3.92 2.26 -1.65", "Hf 0.00 -2.44 -0.18", "Se 1.84 -3.22 1.53", "Se 0.00 -4.53 -1.65", "Hf 2.12 1.22 -0.18", "Se 3.71 0.02 1.53", "Se 1.85 -1.07 -1.54", "Hf 0.00 4.34 -0.02", "Se 1.87 3.20 1.53", "Se 0.00 2.14 -1.54", "Se -1.90 5.41 -1.54", "Hf 3.76 -2.17 -0.02", "Se 3.74 -4.35 -1.54", "Se 5.64 -1.06 -1.54", "Se 3.92 2.27 -1.65", "Se 1.90 5.41 -1.54", "Se -3.71 0.02 1.53", "Se -5.64 -1.06 -1.54", "Hf -3.76 -2.17 -0.03", "Se -1.84 -3.22 1.53", "Se -3.74 -4.35 -1.54"]}, "run_times": ["relaxation with r²SCAN+rVV10 in our DFT code (3 atoms): 8 s on 8 vCPUs (AMD EPYC).", "starting structures, relaxed by the learned potential PET-MAD-S 1.6 (47 atoms): 27 s on 4 vCPUs (AMD EPYC).", "r²SCAN+rVV10 relaxations in our DFT code, with searches for lower electronic states, 24 runs (47 to 48 atoms): 92 to 871 s each on 16 vCPUs (AMD EPYC, AMD EPYC 9755, Intel Xeon).", "a search for resting places and paths, by the learned potential PET-MAD-S 1.6 (48 atoms): 337 s on 8 vCPUs (AMD EPYC).", "r²SCAN+rVV10 climbing elastic band in our DFT code, with a search for lower electronic states at its top, 2 runs (48 atoms): 1,201 to 1,234 s each on 16 vCPUs (AMD EPYC).", "single points in our DFT code, with searches for lower electronic states, by r²SCAN+rVV10, rev-vdW-DF2, RPBE, 5 runs (1 to 48 atoms): 107 to 2,116 s each on 16 vCPUs (AMD EPYC, Intel Xeon).", "HSE06+rVV10 single point in our DFT code, started from r²SCAN+rVV10's, with searches for lower electronic states, 5 runs (1 to 48 atoms): 30 to 86 s each on one H200.", "single points in our DFT code, with searches for lower electronic states, by r²SCAN+rVV10 (47 atoms): 428 s on 16 vCPUs (Intel Xeon).", "r²SCAN+rVV10 relaxation of the solid metal in our DFT code (1 atoms): 8 s on 8 vCPUs (AMD EPYC)."]}